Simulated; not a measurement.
{"formula": "Ti4Ir5Ga", "space_group": "P4/mmm", "property": "plasma frequency and Fermi velocity", "method": {"name": "r²SCAN", "program": "The DFT code and BoltzTraP2 26.3.1", "known_error": "In our tests on 28 metals, its plasma frequencies missed the measured ones by 13% in the median and were mostly too high, most of all in the magnets Fe and FeSn, at 1.7 and 2.6 times the measured."}, "notes": ["BoltzTraP2 interpolated the bands from 2304 irreducible k-points. The sums over the Fermi surface are at 300 K, without spin–orbit coupling. The plasma frequency is Drude's, unscreened. All electrons are taken to have one mean free path λ, which isn't calculated. Correlations that make electrons heavier are left out."], "structure": {"cell": {"a": 2.925, "c": 17.146}, "sites": [["Ti", "2g", 0, 0, 0.1014], ["Ti", "2g", 0, 0, 0.3051], ["Ir", "1c", 0.5, 0.5, 0], ["Ir", "2h", 0.5, 0.5, 0.2016], ["Ir", "2h", 0.5, 0.5, 0.4045], ["Ga", "1b", 0, 0, 0.5]], "relaxed_in": "r²SCAN", "starting_structure": "a calculated one from the Alexandria database"}, "values": {"plasma_frequency_eV": 5.16, "rms_fermi_velocity_1e5_m_per_s": 4.51, "resistivity_times_mean_free_path_1e-16_ohm_m2": 9.43, "lowest_plasma_frequency_eV": 5.08, "highest_plasma_frequency_eV": 5.31, "resistivity_times_mean_free_path_along_best_axis_1e-16_ohm_m2": 9.17, "resistivity_times_mean_free_path_along_worst_axis_1e-16_ohm_m2": 10.0}, "ground_state": {"method": "r²SCAN", "program": "dft", "energy_above_hull_meV_per_atom": 53, "magnetic_order": "none"}, "notes_on_the_results": {"notes": ["The plasma frequency is 5.08 eV in the ab plane and 5.31 along c, with a root mean square of 5.16. On their own k-mesh, these sums have 0.74 states per eV and atom at the Fermi level.", "The resistivity times λ is 9.17 × 10⁻¹⁶ Ω m² in the ab plane and 10.0 along c, with a harmonic mean of 9.43."]}, "run_times": {"this_property": ["r²SCAN single point with band energies (10 atoms, 507 k-points, bands at 63 k-points): 21 s on 4 vCPUs (AMD EPYC).", "r²SCAN single point with band energies, 10 runs (10 atoms, 507 k-points): from 11 s (bands at 156 k-points) to 20 s (bands at 768 k-points) on 16 vCPUs (AMD EPYC), summing to 2.7 min.", "BoltzTraP2, band interpolation and Boltzmann transport, 5 runs (10 atoms, 14 bands): from 10 s (63 irreducible k-points) to 46 s (2,304 irreducible k-points) on 4 vCPUs (AMD EPYC), summing to 97 s.", "Together these used 51 vCPU-minutes."]}}